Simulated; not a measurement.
{"formula": "Al(SO4)(OH)", "space_group": "C2/c", "property": "Bader charges", "method": {"name": "r²SCAN, with Bader's analysis of the density", "program": "our DFT code", "known_error": "In our tests on over 100 crystals, our DFT code's and VASP's mean charges of an element differed by 0.01 e in the median, and by about 0.3 e at most, in perchlorates, where our DFT code's match a calculation with all the electrons."}, "notes": ["A Bader charge is not an oxidation state: in a salt it's usually smaller, and in an alloy it also counts how the atoms share the space.", "Our own script averages the atoms' charges, and gives any maximum of the density on a bond between two like atoms of a non-metal or metalloid to those atoms.", "The remaining notes are on the crystal's structure and ground state.", "The gap in r²SCAN is typically 20 to 30% too narrow, by our tests."], "structure": {"cell": {"a": 7.116, "b": 7.056, "c": 7.016, "beta": 119.27}, "sites": [["Al", "4a", 0, 0, 0], ["H", "4e", 0, 0.2222, 0.25], ["S", "4e", 0, 0.6234, 0.25], ["O", "4e", 0, 0.0853, 0.25], ["O", "8f", 0.0021, 0.2562, 0.5791], ["O", "8f", 0.1881, 0.502, 0.8457]], "relaxed_in": "r²SCAN", "starting_structure": "a calculated one from the Materials Project"}, "values": {"mean_charges_e": {"Al": 2.63, "H": 0.62, "S": 4.17, "O": -1.48}, "mean_basin_volumes_Å3": {"Al": 3.2, "H": 1.8, "S": 3.2, "O": 13.7}}, "ground_state": {"method": "r²SCAN", "program": "our DFT code", "energy_above_hull_meV_per_atom": 0, "magnetic_order": "none"}, "run_times": {"this_property": ["Our DFT code, r²SCAN single point with Bader charges (16 atoms, 243 k-points): 9 s on 16 vCPUs (AMD EPYC)."]}}